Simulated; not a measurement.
{"formula": "Ca3SiO5", "space_group": "P6_3mc", "property": "infrared spectrum", "method": {"name": "r²SCAN, from the harmonic vibrations at Γ and the Born charges", "program": "dft", "known_error": "In our tests of r²SCAN on 200 measured infrared and Raman lines of 41 crystals, half of the frequencies were within 1.6% and nine in ten within 7%, soft ones worst, but no intensity was compared with a measurement."}, "notes": ["By symmetry, the optical modes are 9E2, seen in Raman spectra alone; 6A1 + 8E1, seen in both Raman and infrared spectra; and 2A2 + 7B1 + 2B2, seen in neither.", "Only a few kinds of bond are examined in naming a mode's motion, so it may also stretch others.", "The lines are at their harmonic, transverse frequencies. Stability away from Γ wasn't calculated. Intensities are areas, averaged over directions and for a mole of the formula as it's written. A relative one has the largest as 100, and is null where symmetry forbids the line. Brackets give the direction of the field that is absorbed. Only the main shares of the kinetic energy are given.", "The remaining notes are on the crystal's structure and ground state.", "The gap in r²SCAN is typically 20 to 30% too narrow, by our tests."], "structure": {"cell": {"a": 7.193, "c": 5.464}, "sites": [["Ca", "6c", 0.1511, 0.8489, 0], ["Si", "2b", "1/3", "2/3", 0.464], ["O", "2a", 0, 0, 0.2573], ["O", "2b", "1/3", "2/3", 0.161], ["O", "6c", 0.2095, 0.7905, 0.5631]], "relaxed_in": "r²SCAN", "starting_structure": "a calculated one from the Materials Project"}, "values": {"infrared_active_lines": 14, "strongest_line_cm-1": 921, "its_intensity_km_per_mol": 1624, "total_intensity_km_per_mol": 5997, "highest_polar_longitudinal_frequency_cm-1": 994, "lines": [{"frequency_cm-1": 56, "symmetry": "A2", "relative_intensity": null, "raman_active": false, "kinetic_energy": "Ca 54%, O 46%"}, {"frequency_cm-1": 144, "symmetry": "B1", "relative_intensity": null, "raman_active": false, "kinetic_energy": "O 70%, Si 28%", "motion": "shifts SiO₄ groups"}, {"frequency_cm-1": 146, "symmetry": "E2", "relative_intensity": null, "raman_active": true, "kinetic_energy": "O 59%, Ca 41%"}, {"frequency_cm-1": 159, "symmetry": "A1 (∥ c)", "relative_intensity": 31, "raman_active": true, "kinetic_energy": "O 46%, Ca 39%", "motion": "shifts SiO₄ groups"}, {"frequency_cm-1": 167, "symmetry": "E1 (⊥ c)", "relative_intensity": 1, "raman_active": true, "kinetic_energy": "Ca 89%"}, {"frequency_cm-1": 175, "symmetry": "B2", "relative_intensity": null, "raman_active": false, "kinetic_energy": "O 57%, Ca 43%", "motion": "turns SiO₄ groups"}, {"frequency_cm-1": 192, "symmetry": "E2", "relative_intensity": null, "raman_active": true, "kinetic_energy": "Ca 74%, O 24%"}, {"frequency_cm-1": 198, "symmetry": "E1 (⊥ c)", "relative_intensity": 0, "raman_active": true, "kinetic_energy": "O 79%, Ca 21%", "motion": "turns SiO₄ groups"}, {"frequency_cm-1": 211, "symmetry": "E2", "relative_intensity": null, "raman_active": true, "kinetic_energy": "O 39%, Ca 34%, Si 27%", "motion": "shifts SiO₄ groups"}, {"frequency_cm-1": 236, "symmetry": "E1 (⊥ c)", "relative_intensity": 22, "raman_active": true, "kinetic_energy": "Ca 74%, O 19%"}, {"frequency_cm-1": 255, "symmetry": "E2", "relative_intensity": null, "raman_active": true, "kinetic_energy": "Ca 76%, O 23%"}, {"frequency_cm-1": 260, "symmetry": "A2", "relative_intensity": null, "raman_active": false, "kinetic_energy": "O 54%, Ca 46%"}, {"frequency_cm-1": 266, "symmetry": "B2", "relative_intensity": null, "raman_active": false, "kinetic_energy": "Ca 57%, O 43%"}, {"frequency_cm-1": 282, "symmetry": "B1", "relative_intensity": null, "raman_active": false, "kinetic_energy": "Ca 96%"}, {"frequency_cm-1": 291, "symmetry": "E2", "relative_intensity": null, "raman_active": true, "kinetic_energy": "Ca 67%, O 29%"}, {"frequency_cm-1": 292, "symmetry": "E1 (⊥ c)", "relative_intensity": 47, "raman_active": true, "kinetic_energy": "Ca 54%, O 39%"}, {"frequency_cm-1": 301, "symmetry": "B1", "relative_intensity": null, "raman_active": false, "kinetic_energy": "Ca 95%"}, {"frequency_cm-1": 340, "symmetry": "A1 (∥ c)", "relative_intensity": 23, "raman_active": true, "kinetic_energy": "O 74%, Ca 26%"}, {"frequency_cm-1": 357, "symmetry": "E2", "relative_intensity": null, "raman_active": true, "kinetic_energy": "O 98%"}, {"frequency_cm-1": 361, "symmetry": "A1 (∥ c)", "relative_intensity": 12, "raman_active": true, "kinetic_energy": "Ca 81%, O 18%"}, {"frequency_cm-1": 376, "symmetry": "E1 (⊥ c)", "relative_intensity": 19, "raman_active": true, "kinetic_energy": "O 98%", "motion": "bends SiO₄ groups"}, {"frequency_cm-1": 385, "symmetry": "E2", "relative_intensity": null, "raman_active": true, "kinetic_energy": "O 97%", "motion": "bends SiO₄ groups"}, {"frequency_cm-1": 456, "symmetry": "E1 (⊥ c)", "relative_intensity": 43, "raman_active": true, "kinetic_energy": "O 94%"}, {"frequency_cm-1": 495, "symmetry": "A1 (∥ c)", "relative_intensity": 7, "raman_active": true, "kinetic_energy": "O 71%, Si 28%", "motion": "bends SiO₄ groups"}, {"frequency_cm-1": 504, "symmetry": "E1 (⊥ c)", "relative_intensity": 21, "raman_active": true, "kinetic_energy": "O 68%, Si 30%", "motion": "bends SiO₄ groups"}, {"frequency_cm-1": 514, "symmetry": "B1", "relative_intensity": null, "raman_active": false, "kinetic_energy": "O 75%, Si 21%", "motion": "bends SiO₄ groups"}, {"frequency_cm-1": 544, "symmetry": "E2", "relative_intensity": null, "raman_active": true, "kinetic_energy": "O 74%, Si 21%", "motion": "bends SiO₄ groups"}, {"frequency_cm-1": 563, "symmetry": "B1", "relative_intensity": null, "raman_active": false, "kinetic_energy": "O 96%"}, {"frequency_cm-1": 809, "symmetry": "A1 (∥ c)", "relative_intensity": 19, "raman_active": true, "kinetic_energy": "O 79%, Si 21%", "motion": "stretches Si–O"}, {"frequency_cm-1": 814, "symmetry": "B1", "relative_intensity": null, "raman_active": false, "kinetic_energy": "O 84%, Si 16%", "motion": "stretches Si–O"}, {"frequency_cm-1": 880, "symmetry": "A1 (∥ c)", "relative_intensity": 23, "raman_active": true, "kinetic_energy": "O 77%, Si 23%", "motion": "stretches Si–O"}, {"frequency_cm-1": 887, "symmetry": "B1", "relative_intensity": null, "raman_active": false, "kinetic_energy": "O 71%, Si 29%", "motion": "stretches Si–O"}, {"frequency_cm-1": 908, "symmetry": "E2", "relative_intensity": null, "raman_active": true, "kinetic_energy": "O 57%, Si 43%", "motion": "stretches Si–O antisymmetrically"}, {"frequency_cm-1": 921, "symmetry": "E1 (⊥ c)", "relative_intensity": 100, "raman_active": true, "kinetic_energy": "O 58%, Si 42%", "motion": "stretches Si–O antisymmetrically"}]}, "ground_state": {"method": "r²SCAN", "program": "dft", "energy_above_hull_meV_per_atom": 28, "magnetic_order": "none"}, "notes_on_the_results": {"notes": ["The Born charges, as means over directions and each element's atoms, are 2.31 for Ca, 3.05 for Si and −2.00 for O. A line's dipole needn't follow from the mean Born charges, since their principal values run from −2.73 to −1.51 for O.", "The remaining notes are on the crystal's structure and ground state.", "Another structure of this formula, one from the Materials Project in space group P-1, lies 12 meV per atom below the crystal."]}, "run_times": {"this_property": ["r²SCAN DFPT Γ-point phonons, permittivity and Born charges with their ground state (18 atoms, 80 k-points, further k-points of its own for the field's response): 43 s on 16 vCPUs (AMD EPYC)."]}}